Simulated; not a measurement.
{"material": "Rh(001) on V-ended SrVO₃(001) (cubic perovskite structure)", "family": "metal films on ceramics with which they would react", "design": {"metal": "Rh(001)", "substrate": "SrVO3(001):V"}, "interface": "Rh(001) on V-ended SrVO₃(001) (cubic perovskite structure)", "metal_structure": "fcc", "model": "A clean film on a clean face, at 0 K. It is strained to a common cell with at least six of its atoms to a layer, and never to a smaller one or a multiple of that, even where the two lattices match, so it usually meets the face at many different sites. The work of adhesion is the work to part them, or twice the metal's surface energy if that is less. The contact angle follows from it by the Young–Dupré equation.", "method": "r²SCAN+rVV10 with PAW at 450 eV, in the DFT code. The learned potential PET-MAD searched for the face's reconstruction and the film's placing, and DFT relaxed the lowest that it found, with the ceramic's lower half held and the film's outer layers rigid. There is no dipole correction. Each material's crystal and surface energy, and an insulator's band edges, were calculated once beforehand, and aren't among this design's timed runs.", "check_against_measurements": {"summary": "This method failed its check. On 45 pairs that would react, changes in the work of adhesion were 1.3 J/m² from those of liquid drops, mostly read at second hand, where 0.45 was allowed and predicting none gives 0.94. Under half of the large changes had the right sign. The drops' works were divided by 0.78, for temperature. A real drop lies on the products of its reaction, while this film lies on the unreacted crystal. The angle was not scored, and the height and any barrier are unchecked.", "properties": {}}, "warnings": ["This face's ending names its highest atoms, or an ionic crystal's highest cation, which needn't make up its whole outer plane."], "caution": "Some of these results are doubtful; see the notes after them.", "work_of_adhesion_J_per_m2": 2.32, "work_to_part_J_per_m2": 2.32, "work_to_part_before_sides_relax_J_per_m2": 2.9, "work_to_part_by_PET_MAD_J_per_m2": 1.43, "given_back_as_sides_relax_J_per_m2": {"film": 0.16, "ceramic": 0.42}, "contact_angle_degrees": 104, "metal_surface_energy_J_per_m2": 3.08, "ceramic_surface_energy_mean_of_both_faces_J_per_m2": 1.51, "first_layer_above_highest_ceramic_atom_angstrom": 1.95, "first_layer_to_nearest_ceramic_atom": {"Rh–Sr": {"least_angstrom": 4.12, "mean_angstrom": 4.27, "film_atoms": 10, "film_atoms_near_the_least": 9, "near_means_within_angstrom": 0.35}, "Rh–O": {"least_angstrom": 2.09, "mean_angstrom": 2.27, "film_atoms": 10, "film_atoms_near_the_least": 8, "near_means_within_angstrom": 0.35}, "Rh–V": {"least_angstrom": 2.17, "mean_angstrom": 2.58, "film_atoms": 10, "film_atoms_near_the_least": 5, "near_means_within_angstrom": 0.35}}, "in_the_top_angstrom_of_a_cell_of_the_bare_face": "2 O and 1 V", "area_angstrom2": 72.9, "film_principal_strains": [0.0078, 0.0078], "angle_as_laid_between_film_shortest_in_plane_bond_and_face_shortest_repeat_degrees": 8.1, "k_mesh": [3, 3, 1], "crystals": ["SrVO₃ is indexed in Pm-3m, with a = 3.818 Å, as DFT relaxed it. It started from the Crystallography Open Database's entry 1512117, which PET-MAD relaxed first."], "structure_relaxed_by_PET_MAD": {"cell_angstrom": [[3.818, 7.636, 0.0], [-7.636, 3.818, 0.0], [0.0, 0.0, 28.4]], "elements": ["Sr", "Sr", "Sr", "Sr", "Sr", "O", "O", "O", "O", "O", "V", "V", "V", "V", "V", "O", "O", "O", "O", "O", "O", "O", "O", "O", "O", "Sr", "Sr", "Sr", "Sr", "Sr", "O", "O", "O", "O", "O", "V", "V", "V", "V", "V", "O", "O", "O", "O", "O", "O", "O", "O", "O", "O", "Sr", "Sr", "Sr", "Sr", "Sr", "O", "O", "O", "O", "O", "V", "V", "V", "V", "V", "O", "O", "O", "O", "O", "O", "O", "O", "O", "O", "Rh", "Rh", "Rh", "Rh", "Rh", "Rh", "Rh", "Rh", "Rh", "Rh", "Rh", "Rh", "Rh", "Rh", "Rh", "Rh", "Rh", "Rh", "Rh", "Rh", "Rh", "Rh", "Rh", "Rh", "Rh", "Rh", "Rh", "Rh", "Rh", "Rh", "Rh", "Rh", "Rh", "Rh", "Rh", "Rh", "Rh", "Rh", "Rh", "Rh"], "positions_angstrom": [[-3.818, 3.818, 5.658], [-3.818, 7.636, 5.658], [0.0, 0.0, 5.658], [0.0, 3.818, 5.658], [0.0, 7.636, 5.658], [-1.909, 5.727, 5.5], [-1.909, 9.545, 5.5], [-5.726, 5.727, 5.5], [1.909, 5.727, 5.5], [-1.909, 1.909, 5.5], [-1.908, 5.727, 7.398], [-1.908, 9.545, 7.398], [-5.726, 5.727, 7.398], [1.909, 5.727, 7.398], [-1.908, 1.909, 7.398], [-3.818, 5.727, 7.411], [-3.818, 9.545, 7.411], [0.0, 1.909, 7.411], [0.0, 5.727, 7.411], [-3.818, 1.909, 7.411], [-1.908, 3.818, 7.411], [-1.908, 7.636, 7.411], [-5.726, 3.818, 7.411], [-5.726, 7.636, 7.411], [1.909, 7.636, 7.411], [-3.818, 3.818, 9.326], [-3.818, 7.636, 9.326], [0.0, 0.0, 9.326], [0.0, 3.818, 9.326], [0.0, 7.636, 9.326], [-1.909, 5.727, 9.326], [-1.909, 9.545, 9.326], [-5.727, 5.727, 9.326], [1.909, 5.727, 9.326], [-1.909, 1.909, 9.326], [-1.903, 5.731, 11.246], [-1.906, 9.538, 11.246], [-5.727, 5.727, 11.249], [1.904, 5.734, 11.246], [-1.917, 1.906, 11.245], [-3.819, 5.723, 11.246], [-3.818, 9.545, 11.278], [0.002, 1.914, 11.247], [-0.006, 5.727, 11.221], [-3.811, 1.91, 11.219], [-1.908, 3.818, 11.277], [-1.908, 7.643, 11.221], [-5.731, 3.82, 11.246], [1.914, 3.817, 11.247], [1.91, 7.63, 11.221], [-3.858, 3.831, 13.192], [-3.834, 7.596, 13.19], [-7.624, 3.858, 13.191], [0.039, 3.803, 13.189], [-0.001, 7.637, 13.199], [-1.896, 5.817, 13.166], [-1.817, 9.532, 13.164], [-5.726, 5.727, 13.204], [1.819, 5.742, 13.166], [-1.925, 1.82, 13.165], [-1.872, 5.654, 15.075], [-1.991, 9.512, 15.074], [-5.727, 5.727, 15.221], [1.98, 5.764, 15.074], [-1.944, 1.99, 15.075], [-3.8, 5.622, 15.19], [-3.817, 9.546, 14.816], [-0.016, 2.01, 15.182], [0.024, 5.675, 15.181], [-3.839, 1.968, 15.183], [-1.908, 3.819, 14.818], [-1.961, 7.614, 15.181], [-5.831, 3.801, 15.188], [-5.624, 7.653, 15.184], [1.961, 7.659, 15.183], [0.712, 12.99, 17.196], [0.424, 10.26, 17.178], [0.005, 7.638, 17.406], [3.399, 12.65, 17.182], [-1.905, 13.366, 17.464], [-2.278, 10.746, 17.199], [-2.616, 8.06, 17.181], [3.114, 9.923, 17.193], [-5.007, 11.037, 17.177], [-1.525, 15.981, 17.194], [2.283, 14.113, 19.138], [1.912, 11.458, 19.038], [1.54, 8.804, 19.136], [1.166, 6.104, 19.137], [-0.341, 14.534, 19.167], [-0.738, 11.801, 19.167], [-1.16, 9.177, 19.138], [-3.073, 14.933, 19.166], [-3.472, 12.2, 19.166], [-3.815, 9.549, 19.038], [0.766, 12.985, 21.006], [0.384, 10.313, 21.006], [0.003, 7.64, 21.006], [3.439, 12.604, 21.006], [-1.906, 13.367, 21.006], [-2.288, 10.695, 21.006], [-2.67, 8.022, 21.006], [3.057, 9.931, 21.006], [-4.96, 11.076, 21.006], [-1.524, 16.04, 21.006], [2.293, 14.131, 22.9], [1.912, 11.458, 22.9], [1.53, 8.786, 22.9], [1.148, 6.113, 22.9], [-0.379, 14.512, 22.9], [-0.761, 11.84, 22.9], [-1.143, 9.167, 22.9], [-3.052, 14.894, 22.9], [-3.433, 12.222, 22.9], [-3.815, 9.549, 22.9]]}, "structure_relaxed_by_DFT": {"cell_angstrom": [[3.818, 7.636, 0.0], [-7.636, 3.818, 0.0], [0.0, 0.0, 28.4]], "elements": ["Sr", "Sr", "Sr", "Sr", "Sr", "O", "O", "O", "O", "O", "V", "V", "V", "V", "V", "O", "O", "O", "O", "O", "O", "O", "O", "O", "O", "Sr", "Sr", "Sr", "Sr", "Sr", "O", "O", "O", "O", "O", "V", "V", "V", "V", "V", "O", "O", "O", "O", "O", "O", "O", "O", "O", "O", "Sr", "Sr", "Sr", "Sr", "Sr", "O", "O", "O", "O", "O", "V", "V", "V", "V", "V", "O", "O", "O", "O", "O", "O", "O", "O", "O", "O", "Rh", "Rh", "Rh", "Rh", "Rh", "Rh", "Rh", "Rh", "Rh", "Rh", "Rh", "Rh", "Rh", "Rh", "Rh", "Rh", "Rh", "Rh", "Rh", "Rh", "Rh", "Rh", "Rh", "Rh", "Rh", "Rh", "Rh", "Rh", "Rh", "Rh", "Rh", "Rh", "Rh", "Rh", "Rh", "Rh", "Rh", "Rh", "Rh", "Rh"], "positions_angstrom": [[-3.818, 3.818, 5.658], [-3.818, 7.636, 5.658], [0.0, 0.0, 5.658], [0.0, 3.818, 5.658], [0.0, 7.636, 5.658], [-1.909, 5.727, 5.5], [-1.909, 9.545, 5.5], [-5.726, 5.727, 5.5], [1.909, 5.727, 5.5], [-1.909, 1.909, 5.5], [-1.908, 5.727, 7.398], [-1.908, 9.545, 7.398], [-5.726, 5.727, 7.398], [1.909, 5.727, 7.398], [-1.908, 1.909, 7.398], [-3.818, 5.727, 7.411], [-3.818, 9.545, 7.411], [0.0, 1.909, 7.411], [0.0, 5.727, 7.411], [-3.818, 1.909, 7.411], [-1.908, 3.818, 7.411], [-1.908, 7.636, 7.411], [-5.726, 3.818, 7.411], [-5.726, 7.636, 7.411], [1.909, 7.636, 7.411], [-3.818, 3.818, 9.326], [-3.818, 7.636, 9.326], [0.0, 0.0, 9.326], [0.0, 3.818, 9.326], [0.0, 7.636, 9.326], [-1.909, 5.727, 9.326], [-1.909, 9.545, 9.326], [-5.727, 5.727, 9.326], [1.909, 5.727, 9.326], [-1.909, 1.909, 9.326], [-1.902, 5.729, 11.22], [-1.907, 9.537, 11.22], [-5.727, 5.727, 11.227], [1.906, 5.734, 11.22], [-1.917, 1.907, 11.22], [-3.818, 5.72, 11.235], [-3.818, 9.544, 11.273], [-0.001, 1.915, 11.235], [-0.008, 5.726, 11.204], [-3.811, 1.91, 11.204], [-1.91, 3.818, 11.274], [-1.91, 7.643, 11.204], [-5.734, 3.818, 11.235], [1.914, 3.818, 11.236], [1.909, 7.628, 11.204], [-3.868, 3.827, 13.168], [-3.829, 7.586, 13.169], [-7.627, 3.867, 13.168], [0.048, 3.808, 13.169], [-0.002, 7.636, 13.183], [-1.888, 5.832, 13.143], [-1.804, 9.523, 13.142], [-5.728, 5.727, 13.178], [1.804, 5.749, 13.143], [-1.932, 1.804, 13.143], [-1.868, 5.636, 15.031], [-2.002, 9.502, 15.031], [-5.727, 5.727, 15.186], [1.995, 5.77, 15.032], [-1.954, 1.998, 15.031], [-3.798, 5.619, 15.133], [-3.819, 9.546, 14.745], [-0.022, 2.018, 15.133], [0.033, 5.672, 15.141], [-3.853, 1.964, 15.141], [-1.911, 3.818, 14.744], [-1.965, 7.602, 15.141], [-5.836, 3.797, 15.133], [-5.619, 7.657, 15.133], [1.961, 7.67, 15.141], [0.732, 12.974, 17.104], [0.418, 10.26, 17.082], [0.004, 7.639, 17.299], [3.406, 12.653, 17.081], [-1.906, 13.365, 17.36], [-2.296, 10.727, 17.103], [-2.619, 8.051, 17.081], [3.093, 9.938, 17.101], [-5.011, 11.041, 17.082], [-1.516, 16.002, 17.102], [2.288, 14.112, 19.044], [1.912, 11.456, 18.976], [1.538, 8.8, 19.044], [1.165, 6.104, 19.044], [-0.335, 14.534, 19.069], [-0.738, 11.795, 19.07], [-1.158, 9.173, 19.043], [-3.074, 14.935, 19.069], [-3.475, 12.197, 19.069], [-3.814, 9.547, 18.976], [0.768, 12.984, 20.906], [0.386, 10.311, 20.906], [0.004, 7.639, 20.906], [3.44, 12.602, 20.906], [-1.905, 13.366, 20.906], [-2.287, 10.693, 20.906], [-2.669, 8.021, 20.906], [3.058, 9.93, 20.906], [-4.959, 11.075, 20.906], [-1.523, 16.038, 20.906], [2.295, 14.129, 22.8], [1.913, 11.457, 22.8], [1.531, 8.784, 22.8], [1.149, 6.112, 22.8], [-0.378, 14.511, 22.8], [-0.76, 11.838, 22.8], [-1.142, 9.166, 22.8], [-3.05, 14.893, 22.8], [-3.432, 12.22, 22.8], [-3.814, 9.548, 22.8]]}, "notes_on_the_results": {"known_limit": "There is no Hubbard U, and no spin unless the metal is a magnet, so the oxide's metal ions at the cut face may be poorly described. ", "warnings": ["By PET-MAD's energies of known phases, these two would react, by 0.05 eV an atom. This is their contact before any new phase has grown."]}, "run_times": ["search of a film's placings with PET-MAD (115 atoms): 137 s on 16 vCPUs (AMD EPYC).", "r²SCAN+rVV10 relaxation of a slab, 5 runs (40 to 115 atoms): 21 to 556 s each on 16 vCPUs (AMD EPYC, Intel Xeon)."]}